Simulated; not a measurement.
{"formula": "PtGeS3", "space_group": "C2/m", "property": "phonon spectrum", "method": {"name": "harmonic phonons by finite displacements in r²SCAN+rVV10", "program": "The DFT code for the forces and phonopy 4.13 for the interpolation, with our own scripts for the force constants and sums", "known_error": "In our tests of r²SCAN on insulators without moments, the highest optical frequency at Γ, without any longitudinal shift, was typically 1.3% from the measured one (91 crystals) and the entropy at 298 K 1.2% (62), with nine in ten within about 6 and 4%, but one soft polar mode was 30% too low."}, "notes": ["The force constants are from frozen waves at 6 distinct wavevectors, on a superlattice that is at least 6 Å across.", "The LO–TO splitting is from Born charges and ε∞ found by perturbation theory with r²SCAN.", "The optical frequencies at Γ are without the shift of the longitudinal modes.", "The sums over the modes are given whether or not the crystal survives to each temperature, and leave out anharmonicity and thermal expansion.", "An instability between the calculated wavevectors could be missed, as could a weak one to a uniform strain.", "The Debye temperature is that of a Debye spectrum with the same mean frequency, and can lie far from the usual one, which rests on the sound waves.", "The dispersion's lines are in the reciprocal axes of the conventional cell, and run from Γ up to the wave that doubles the primitive cell. A point with * is interpolated, which is least sure for the lowest branches, and can make a real mode imaginary. At ζ = 0 the longitudinal modes have their shift for that direction. On a superlattice under 10 Å across, a low mode with * can be off by half or more, as one was in our test of HfVGe. Here the interpolation may well make the lowest modes too soft.", "Wavevectors q are in the reciprocal axes of the conventional cell.", "The values leave out spin–orbit coupling.", "The remaining notes are on the crystal's structure and ground state.", "The gap in r²SCAN+rVV10 is typically 20 to 30% too narrow, by our tests."], "caution": "Some of these results are doubtful; see the notes after them.", "structure": {"cell": {"a": 14.324, "b": 3.479, "c": 9.167, "beta": 109.06}, "sites": [["Pt", "4i", 0.1182, 0, 0.4786], ["Ge", "4i", 0.4184, 0, 0.1928], ["S", "4i", 0.1265, 0, 0.9674], ["S", "4i", 0.3242, 0, 0.3469], ["S", "4i", 0.4164, 0, 0.6994]], "relaxed_in": "r²SCAN+rVV10", "starting_structure": "a calculated one from the Alexandria database"}, "values": {"has_imaginary_modes": false, "highest_frequency_cm-1": 438, "optical_frequencies_at_gamma_cm-1": [45, 50, 52, 60, 91, 96, 109, 129, 135, 149, 151, 274, 279, 322, 324, 333, 335, 337, 339, 343, 366, 367, 376, 387, 404, 429, 430], "highest_longitudinal_frequency_at_gamma_cm-1": 434, "frequencies_at_zone_boundary_cm-1": {"q = (1, 0, 0)": [17, 25, 40, 44, 49, 56, 66, 87, 99, 117, 125, 134, 144, 152, 271, 280, 321, 325, 328, 336, 337, 338, 341, 361, 371, 379, 385, 413, 419, 438], "q = (1, 0, 1/2)": [20, 21, 39, 44, 50, 53, 67, 92, 95, 121, 123, 132, 138, 158, 271, 281, 321, 324, 329, 335, 338, 340, 341, 365, 367, 380, 385, 408, 423, 438], "q = (0, 0, 1/2)": [22, 23, 28, 33, 50, 51, 63, 88, 96, 124, 127, 129, 136, 154, 277, 280, 321, 323, 333, 334, 339, 340, 341, 363, 368, 376, 389, 421, 425, 430], "q = (1/2, 1/2, 0)": [72, 83, 86, 103, 110, 118, 120, 134, 138, 149, 173, 175, 188, 192, 277, 284, 293, 299, 337, 344, 350, 361, 369, 370, 374, 379, 382, 389, 400, 415], "q = (1/2, 1/2, 1/2)": [75, 85, 86, 91, 112, 115, 133, 136, 140, 140, 174, 175, 188, 190, 276, 285, 295, 299, 337, 346, 350, 362, 366, 370, 374, 380, 383, 387, 400, 414]}, "dispersion_cm-1": {"(ζ, 0, 0)": {"ζ = 0": [0, 0, 0, 45, 50, 52, 60, 91, 95, 109, 129, 135, 151, 153, 274, 279, 322, 324, 333, 336, 337, 339, 343, 366, 367, 376, 387, 406, 429, 434], "ζ = 1/2*": [12, 17, 28, 44, 49, 57, 61, 89, 98, 113, 127, 134, 148, 153, 272, 280, 321, 325, 330, 336, 337, 338, 342, 363, 370, 378, 386, 409, 425, 436], "ζ = 1": [17, 25, 40, 44, 49, 56, 66, 87, 99, 117, 125, 134, 144, 152, 271, 280, 321, 325, 328, 336, 337, 338, 341, 361, 371, 379, 385, 413, 419, 438]}, "(0, ζ, 0)": {"ζ = 0": [0, 0, 0, 45, 50, 52, 60, 91, 96, 109, 129, 135, 149, 151, 274, 279, 322, 324, 333, 335, 339, 343, 348, 366, 376, 386, 387, 404, 429, 430], "ζ = 1/2*": [72, 84, 86, 103, 110, 118, 119, 134, 138, 149, 173, 175, 188, 192, 277, 284, 293, 299, 337, 344, 350, 361, 369, 369, 374, 380, 381, 389, 400, 415], "ζ = 1": [17, 25, 40, 44, 49, 56, 66, 87, 99, 117, 125, 134, 144, 152, 271, 280, 321, 325, 328, 336, 337, 338, 341, 361, 371, 379, 385, 413, 419, 438]}, "(0, 0, ζ)": {"ζ = 0": [0, 0, 0, 45, 50, 52, 60, 91, 95, 109, 131, 135, 149, 151, 275, 279, 322, 324, 333, 335, 337, 339, 344, 366, 367, 376, 387, 417, 429, 430], "ζ = 1/4*": [11, 16, 22, 39, 50, 51, 62, 89, 96, 115, 127, 136, 141, 154, 276, 280, 322, 324, 333, 334, 338, 340, 342, 364, 368, 376, 388, 418, 427, 430], "ζ = 1/2": [22, 23, 28, 33, 50, 51, 63, 88, 96, 124, 127, 129, 136, 154, 277, 280, 321, 323, 333, 334, 339, 340, 341, 363, 368, 376, 389, 421, 425, 430]}}, "density_of_states": {"bin_width_cm-1": 25, "percent_of_modes": [1, 3, 6, 7, 11, 10, 6, 3, 0, 0, 1, 8, 4, 11, 10, 13, 5, 1]}, "mean_frequency_cm-1": 240, "mean_frequency_by_element_cm-1": {"Pt": 123, "Ge": 207, "S": 289}, "debye_temperature_of_the_mean_frequency_K": 460, "widest_gap_cm-1": 79, "branch_groups": [{"branches": 14, "range_cm-1": [0, 192], "kinetic_energy_percent": {"Pt": 38, "S": 33, "Ge": 28}}, {"branches": 16, "range_cm-1": [271, 438], "kinetic_energy_percent": {"S": 83, "Ge": 13}}], "zero_point_energy_meV_per_atom": 44.6, "vibrational_free_energy_meV_per_atom": {"50 K": 44, "100 K": 41, "200 K": 26, "298 K": 1, "600 K": -114, "1000 K": -326}, "vibrational_entropy_J_per_K_mol_atoms": {"50 K": 3.3, "100 K": 9.1, "200 K": 19.8, "298 K": 28.0, "600 K": 44.2, "1000 K": 56.7}, "isochoric_heat_capacity_J_per_K_mol_atoms": {"50 K": 5.7, "100 K": 11.6, "200 K": 19.0, "298 K": 21.8, "600 K": 24.1, "1000 K": 24.6}, "isochoric_specific_heat_at_298_K_J_per_g_K": 0.3, "mean_on_site_force_constant_N_per_m": {"Pt": 250, "Ge": 255, "S": 181}, "rms_displacement_along_one_axis_at_298_K_Å": null, "rms_displacement_along_one_axis_at_0_K_Å": null, "rms_displacement_by_axis_at_298_K_Å": null}, "ground_state": {"method": "r²SCAN+rVV10", "program": "dft", "energy_above_hull_meV_per_atom": 52, "magnetic_order": "none"}, "notes_on_the_results": {"notes": ["No mode is imaginary at the wavevectors that were calculated. Between them the interpolation dips to 4i cm⁻¹ in a few modes, which is probably its own error.", "The zone's boundary is listed only where a wave doubles the cell. The softest mode there has 56% of its kinetic energy on Pt, 26% on S and 18% on Ge, and moves the atoms mostly along b.", "The displacements are unsettled and may be far off, and the sums at 50 to 200 K are less sure than the rest, since they rest on the longest waves, which the interpolation makes too soft."]}, "run_times": {"this_property": ["r²SCAN+rVV10 single point (10 atoms, 160 k-points): 18 s on 4 vCPUs (AMD EPYC).", "r²SCAN+rVV10 single point, 82 runs: from 10 s (10 atoms, 160 k-points) to 31 s (20 atoms, 80 k-points) on 16 vCPUs, summing to 24 min.", "r²SCAN DFPT permittivity and Born charges with their ground state (10 atoms, 108 k-points, further k-points of its own for the field's response): 37 s on 16 vCPUs (Intel Xeon).", "phonopy, phonon spectrum and thermal properties from given force constants (10 atoms): 3 s on 4 vCPUs (AMD EPYC).", "phonopy, phonon density of states from given force constants (10 atoms): 2 s on 4 vCPUs (AMD EPYC).", "phonopy, phonon dispersion from given force constants (10 atoms): 1 s on 4 vCPUs (AMD EPYC).", "Together these used 6.5 vCPU-hours."]}}